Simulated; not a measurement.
{"formula": "CrAsS4", "space_group": "C2/m", "property": "surface energy and band edges", "of": {"face": "(1 0 0)", "termination": "2 S, with CrAs at 1.35 Å beneath it as cut"}, "method": {"name": "r²SCAN+rVV10 on a slab, with HSE06 for the band edges that are marked so", "program": "dft", "known_error": "Magnets with a gap are untested, and on ten faces of other crystals ionisation energies were on average 0.8 eV too low in r²SCAN and 0.4 eV off in HSE06, and up to 1.7 and 1.1 too low."}, "notes": ["The slab was started in the crystal's magnetic order, and no other was tried at the face.", "Layers, chains or molecules can stay where the learned potential left them, with forces under the limit, so the outer atoms' moves are unsure.", "The moments are sizes, for each element's outermost atoms, however deep those lie. Each is within a sphere whose radius is about 0.4 of its atom's shortest bond, so a change in that bond at the face changes the value by that alone.", "The cut breaks no bond between nearest neighbours.", "The slab's atoms weren't shaken in DFT, so any distortion that orders the orbitals at the face may have been missed. In our tests with a U on six faces whose ions have a choice of orbitals, shaking lowered two surface energies, by 12 and 23%.", "The slab is bare and stoichiometric. A learned potential (PET-OMat) chose its cut and starting positions, from which r²SCAN+rVV10 relaxed it, with its middle held. A reconstruction may have been missed.", "The remaining notes are on the crystal's structure and ground state.", "r²SCAN+rVV10 can choose the wrong magnetic order, or give one to a crystal that really has none."], "caution": "Some of these results are doubtful; see the notes after them.", "structure": {"cell": {"a": 13.147, "b": 3.391, "c": 5.934, "beta": 118.87}, "sites": [["Cr", "2a", 0, 0, 0], ["As", "2d", 0, 0.5, 0.5], ["S", "4i", 0.1191, 0, 0.4508], ["S", "4i", 0.3852, 0, 0.052]], "relaxed_in": "r²SCAN+rVV10", "starting_structure": "a calculated one from the Alexandria database", "slab": {"atoms": 36, "thickness_A": 17.3, "surface_cell": {"a": 6.78, "b": 6.83, "gamma": 119.7}}}, "values": {"surface_energy_J_per_m2": 0.16, "cleavage_energy_meV_per_A2": 20.1, "ionisation_energy_eV": 6.3, "electron_affinity_eV": 6.0, "ionisation_energy_hse06_eV": 6.62, "electron_affinity_hse06_eV": 5.99, "gap_at_face_eV": 0.3, "tensile_surface_stress_averaged_over_directions_N_per_m": 0.1, "outer_atoms_move_out_from_slab_middle_A": {"S": 0.01}, "moment_within_spheres_of_topmost_atoms_μB": {"Cr": 2.46}, "their_moment_within_spheres_in_the_crystal_μB": {"Cr": 2.46}}, "ground_state": {"method": "r²SCAN+rVV10", "program": "dft", "energy_above_hull_meV_per_atom": 67, "magnetic_order": "antiferromagnetic"}, "notes_on_the_results": {"notes": ["Those differ slightly, which adds to the error of any difference between the runs, and can by itself fail a check.", "The remaining notes are on the crystal's structure and ground state.", "Against the structure on which the magnetic orders were first compared, the lowest one's relaxation strains the crystal by up to 2.4%.", "Calculated moments can open a gap as narrow as this crystal's in one that is really a metal, as r²SCAN's do in TaSe₂, though a real gap may also be wider."]}, "run_times": {"this_property": ["The learned potential PET-OMat, first guess at the structure, which DFT may not use (12 atoms): 9 s on 4 vCPUs (AMD EPYC).", "The learned potential PET-OMat, screening and relaxations of candidate slabs, 2 runs (at most 96 atoms): 67 s (1 face) and 4.9 min (14 faces) on 16 vCPUs.", "r²SCAN+rVV10 relaxation in a fixed cell, 3 runs (spin-polarised, cell with vacuum): from 24 s (24 atoms, 16 k-points, 4 steps) to 7.7 min (72 atoms, 9 k-points, 7 steps) on 16 vCPUs (Intel Xeon), summing to 9.4 min.", "r²SCAN+rVV10 single point, 8 runs (spin-polarised): from 10 s (12 atoms, 160 k-points) to 5.6 min (72 atoms, 16 k-points, cell with vacuum) on 16 vCPUs (Intel Xeon), summing to 11 min.", "r²SCAN+rVV10 single point with band energies, 4 runs (spin-polarised): from 6 s (12 atoms, 36 k-points, bands at 1 k-point) to 4.7 min (72 atoms, 16 k-points, bands at 20 k-points, cell with vacuum) on 16 vCPUs (Intel Xeon), summing to 6.4 min.", "HSE06 single point with band energies, 3 runs (12 atoms, 36 k-points, spin-polarised): from 22 s to 36 s (both of those: bands at 6 k-points) on 16 vCPUs (AMD EPYC), summing to 87 s.", "PBEsol+U single point, 6 runs (12 atoms, 3×3×3 k-mesh, spin-polarised): 7 to 10 s each on 4 vCPUs (AMD EPYC), summing to 50 s.", "PBEsol+U search for the lowest filling of the orbitals (12 atoms, 3×3×3 k-mesh, spin-polarised, light settings): 20 s on 4 vCPUs (AMD EPYC).", "HSE06 single point, 2 runs (spin-polarised, cell with vacuum): 79 s (24 atoms, 9 k-points) and 2.6 min (48 atoms, 4 k-points) on 16 vCPUs (Intel Xeon).", "r²SCAN+rVV10 relaxation in a fixed cell (48 atoms, 9 k-points, spin-polarised, cell with vacuum, 18 steps): 77 min on 16 vCPUs (Intel Xeon).", "Together these used 31 vCPU-hours.", "These runs were for 2 cuts of its faces together."]}}